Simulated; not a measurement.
{"formula": "Hf2IrZn", "space_group": "P2_1/m", "property": "Mössbauer parameters", "of": {"nucleus": "193Ir"}, "method": {"name": "r²SCAN", "program": "dft", "known_error": "These runs use's own PAW data, which differ from the ground state's."}, "notes": ["Spin–orbit coupling is left out, which can move the gradients at and beside Hf and Ir. In our tests it moved some heavy elements' by next to nothing, and Bi's in Bi₂Se₃ by over half."], "structure": {"cell": {"a": 5.543, "b": 4.335, "c": 6.661, "beta": 114.58}, "sites": [["Hf", "2e", 0.1927, 0.25, 0.4186], ["Hf", "2e", 0.2374, 0.25, 0.9076], ["Ir", "2e", 0.6534, 0.25, 0.2977], ["Zn", "2e", 0.6854, 0.25, 0.7965]], "relaxed_in": "r²SCAN", "starting_structure": "a guess, made by putting other elements into another crystal's structure, and relaxing or resizing it with learned potentials"}, "values": {"sites": {"Ir": {"isomer_shift_mm_per_s": 2.12, "quadrupole_splitting_mm_per_s": 5.04, "Vzz_1e21_V_per_m2": 32.3, "asymmetry": 0.29, "Vzz_axis": "at 27° to its shortest bond (to Hf)"}}}, "ground_state": {"method": "r²SCAN", "program": "dft", "energy_above_hull_meV_per_atom": 0, "magnetic_order": "none"}, "notes_on_the_results": {"notes": ["The parameters are for atoms at rest. Velocities are for the γ ray of 73 keV. The splitting has the sign of eQVzz, for the ground level's tabulated quadrupole moment Q of +751 mb (Stone, IAEA, INDC(NDS)-0833, 2021).", "By Löwdin's projections in the DFT code, Ir's d orbitals hold 7.99 electrons, and dxy + dx²−y² − (dxz + dyz)/2 − dz² is −0.03, with z along the axis of Vzz. These counts move charge from anions to cations, so they compare only between sites with like neighbours, and to about 0.03 electron. A positive imbalance makes Vzz more positive, but uneven p orbitals, which aren't counted, often outweigh it.", "The isomer shift is against Ir metal, from the density at the nucleus by a straight line that is fitted to the measured shifts of 7 sites. So few sites make the known error itself unsure, and five of them are complex ions, which we calculated in salts of our own choice."]}, "run_times": {"this_property": ["r²SCAN single point with electric field gradients (8 atoms, 2,816 k-points): 28 s on 16 vCPUs (AMD EPYC).", "r²SCAN single point with electric field gradients on a coarser k-mesh as a check (8 atoms, 1,320 k-points): 69 s on 4 vCPUs (Intel Xeon).", "r²SCAN single point (8 atoms, 576 k-points): 22 s on 16 vCPUs (AMD EPYC).", "Together these used 18 vCPU-minutes."]}}